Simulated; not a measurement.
{"formula": "ZnPt3O6", "space_group": "Cmmm", "property": "self-trapping of a carrier as a small polaron", "of": {"carrier": "electron"}, "method": {"name": "r²SCAN supercell at one k-point, searched from several distortions in PBEsol, with the carrier's self-interaction avoided by taking its energy from an orbital of the distorted, neutral cell and its forces from a run with a twentieth of it, and corrected for the cell's size", "program": "VASP 6.6.1, with our DFT code for the permittivities, and pydefect 0.10.1 for the correction", "known_error": "In 34 cases in oxides and halides, of which only three were free holes, it agreed with measurement on whether a carrier traps itself."}, "notes": ["A starting distortion around a single atom was calculated for Pt, and for no other element.", "Only a few of the crystal's bonds and sites were distorted, so a trap elsewhere isn't ruled out.", "The values leave out spin–orbit coupling.", "The remaining notes are on the crystal's structure and ground state.", "The gap of an oxide of Zn, Cd, In or tetravalent Sn in r²SCAN is often half the real one."], "caution": "Some of these results are doubtful; see the notes after them.", "values": {"trapping_energy_eV": 0.0}, "structure": {"cell": {"a": 7.112, "b": 9.937, "c": 3.173}, "sites": [["Zn", "2a", 0, 0, 0], ["Pt", "2b", 0.5, 0, 0], ["Pt", "4f", 0.25, 0.25, 0.5], ["O", "4j", 0, 0.1493, 0.5], ["O", "8p", 0.211, 0.3722, 0]], "relaxed_in": "r²SCAN", "starting_structure": "a calculated one from the Materials Project"}, "ground_state": {"method": "r²SCAN", "program": "our DFT code", "energy_above_hull_meV_per_atom": 0, "magnetic_order": "none"}, "notes_on_the_results": {"notes": ["The supercell has 80 atoms, and its images lie 9.5 Å apart. In that cell, at one mean-value k-point, away from Γ, VASP relaxed two starting distortions with PBEsol, in which none bound the electron, and then the likeliest of them with r²SCAN. In r²SCAN, at that k-point, the undistorted cell's lowest empty orbital is 70% on Pt and 29% on O, counting only what lies within spheres about the atoms, which would miss much of it if it is s-like.", "No self-trapped electron was found. Held on a single Pt (one with 6 O neighbours), it costs 0.08 eV more than a free electron at the conduction-band bottom, and is on the verge of spreading out. So the trapping energy is given as 0, though that cost is within this method's error. A large polaron, wider than the cell, isn't ruled out."]}, "run_times": {"this_property": ["Our DFT code, r²SCAN single point (10 atoms, 105 k-points): 8 s on 4 vCPUs (AMD EPYC).", "Our DFT code, r²SCAN DFPT Γ-point phonons, permittivity and Born charges with their ground state (10 atoms, 336 k-points, 1,344-point k-mesh for the density and further k-points of its own for the field's response): 2.2 min on 16 vCPUs (AMD EPYC).", "pydefect, finite-size charge corrections, 2 runs: 3 s each on 4 vCPUs (AMD EPYC)."]}}